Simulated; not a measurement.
{"film": "amorphous Sn–Zn oxide (Sn:Zn = 1:1)", "defect": "an oxygen vacancy", "series": "Oxygen vacancies in amorphous Sn–Zn oxide (Sn:Zn = 1:1), from site to site", "method": "Plane-wave PAW DFT in our DFT code, at the one k-point (¼, ¼, ¼) and at the film's own fixed lattice. r²SCAN found the structures, with the middle of a smooth cutoff at 330 eV in the searches and then at 540 eV. HSE06, DD-PBE0 and HISS are single points at those structures, at 510 eV. DD-PBE0 has 1/ε∞ = 0.263 of exact exchange, by the film's calculated ε∞, and HISS is a double range-separated hybrid. An even number of electrons was relaxed without spin, and then tested for a lower magnetic state in r²SCAN, but in the hybrids only at saddles with a narrow gap. \"HSE06, relaxed\" is no single point, but has each structure converged again in HSE06. At each charge DFT relaxed starting structures about the site, and for a full shell that stayed there a learned potential proposed more. The lowest form at the site was taken, which needn't be the lowest in the cell. Where hops were searched, it then settled, step by step, into any lower minimum that it reaches with its electrons kept, either over less than 0.2 eV or, if that minimum is no hop away, by a way no higher than its lowest hop. Values are for the settled form unless they say otherwise. A vacancy lies at that O site of the perfect film which is left over when all O are matched to those by the least movement, so it can move while trapped electrons stay on some of the same metals. An ionised one often settles at another site, and its main level then includes that move. Annealing, which wasn't done, would let an ionised one find lower sites and the glass close up further about it, and so raise its levels. Where no other start held two electrons, some moved metals or an O by 1 to 3 Å to make room for them, and how fast such a form arises is unknown. A formation energy has the Fermi level at the conduction edge, counts O from ½O₂ and H from ½H₂ at rest, and has Kumagai and Oba's correction for a charge's images. A level (q/q′) is the Fermi level at which those charges tie. Levels are counted from the same method's conduction edge in the perfect cell, with its atoms at rest, so a negative one is in the gap and a positive one in the band. That edge is at Γ, from a 2×2×2 mesh. Electrons that spread over more than a quarter of the atoms are the band's, and give no value. Atoms' shares and charges, lengths and harmonic wavenumbers are r²SCAN's. A free energy adds the ideal gas and three modes for each atom that comes or goes, and no other change in the film's vibrations or edges. To see whether the glass itself had relaxed, each full shell's form was undone, with any missing O put back in the best of up to 25 holes. A form one hop away wasn't, and may include such a gain. It's the end of one of the lowest few hops, and others may end lower. A metal counts as bonded to O and to H within 2.6 and 2.35 Å for Sn and 2.5 and 2.25 Å for Zn. A bond to O is broken or made if it passes that by 0.15 Å on both sides. Coordinates are in Å from the O, the vacant site, the H or the middle of two H.", "film's_making": "The film is modelled by 6 cubic and periodic cells of 155 atoms, with no surface and no hydrogen of their own. They're fully oxidised (Sn at +4, Zn at +2), so no cation dopes them, and they have no carriers. A learned potential cooled each from a melt, at 30 K/ps from 1,900 to 700 K, at no pressure. Its cations began mixed at random, and cells so small can't show whether they would separate. r²SCAN relaxed the cells to zero pressure, though a cube keeps a shear stress, mostly of 1 to 2 GPa, and aged them: it put a vacancy (neutral, and +2) or a proton at each O, or a hydride beside each metal atom, relaxed, undid that and relaxed again, and kept forms that were over 0.04 eV lower with no O–O or metal–metal bond. A wider search can still find lower ones. A sputtered or ALD film isn't made so, and its structure may differ.", "known_errors": "A random sample of defects was repeated, across some tens of amorphous oxides of In or Sn with various other cations. At the same structures, 34 r²SCAN levels differed in VASP by 0.03 eV, and 70 formation energies by 0.05 (root mean squares; 2 and 4% of the gap). From each method's conduction edge, 136 levels lay on average 0.53 eV higher in r²SCAN than in the RPA with G₀W₀'s edge, and 0.38 higher in HSE06 (20 and 14% of G₀W₀'s gap). DD-PBE0's and HISS's differed from the RPA's by 2 and 4% of it (root mean squares), though their gaps are 19 and 23% wider. None of those was a one-electron level, or that of a hydroxyl's own search. The following tests are of the same methods in amorphous In–Ga–Zn oxides, and not in this film. At 34 sites r²SCAN's search was repeated with twice the effort and another seed. Of their 60 forms, 49 kept their energy within 0.05 eV. Seven came out lower, by up to 0.4 eV (about 30% of r²SCAN's gap), and four higher, by up to 0.75. Forms in five compositions were relaxed again in cells eight times as large, in r²SCAN at the lower cutoff and with no new search. Some bare vacancies then gave their electrons to the band, and fell by 0.4 to 1.5 eV (30% of r²SCAN's gap or more), so the small cell can hold forms that a film wouldn't. They were all three neutral ones whose filled level lay within 0.3 eV of the conduction edge, three of 13 from there to 0.7, and seven of nine at +1 within 0.6, but none of 13 deeper forms. With electrons kept at the defect, 39 levels moved by 0.05 eV (root mean square; 4% of that gap), and 81 formation energies by 0.06, but 20 others, in which more than five atoms move over 0.5 Å, by 0.18 (15%). Where the ionised vacancy barely stays at its site, how far it settles depends on the search. ", "lab_check": "Nothing that this method gives for defects in this film has been checked against measurements. Against six measured amorphous oxides with Sn or Mg, HSE06's gaps were on average 31% too narrow, and HISS's and DD-PBE0's 12 and 15% off (root mean squares). What follows is of the same method in oxides of In, Ga and Zn alone. We found no measured thermodynamic level or formation energy of this defect in an amorphous film, so those and their trends with composition are unchecked. In crystalline ZnO, each method makes the vacancy deep, with no stable +1 charge, as is observed. Its filled level's depth there was 32% (1.0 eV) less than its absorption peak's energy in HSE06, which misses our bar of 0.8 eV, and 9 to 11% less in DD-PBE0 and HISS. With no bar set, 53 neutral vacancies' filled levels in amorphous InGaZnO₄ were compared with the mean optical depths of states in two sorts of transistor, which were put down to vacancies only by comparison with DFT. On average HSE06's were 17 and 31% too shallow, DD-PBE0's 36 and 13% too deep, and HISS's within 15%. HSE06's gap of amorphous InGaZnO₄ is 21% under measured ones, and DD-PBE0's and HISS's are 8 to 9% over.", "cell": {"atoms": "Sn31 Zn31 O93", "side_Å": 12.45, "film's_density_g/cm³": 6.2}, "site": "cell 3, site 98 (Sn2Zn2), an O that was chosen at random, apart from its cell's others", "that_O_in_the_perfect_film": {"its_metals_(and_how_many_O_each_has)": "Sn at 2.02 Å (5 O), Zn at 2.06 Å (4 O), Sn at 2.13 Å (6 O), Zn at 2.34 Å (6 O)", "Bader_charge_e": -1.3, "electron's_potential_energy_over_the_mean_at_O_eV": -0.55, "atoms_within_3.5_Å_xyz": "O 0.00 0.00 0.00; Sn 0.56 1.91 0.38; Zn -1.96 0.42 -0.45; Sn 1.30 -1.27 -1.11; Zn -0.63 -0.59 2.18; O -2.23 0.36 1.54; O -0.53 -2.64 -1.20; O 1.78 -2.34 0.46; O 1.07 2.33 -1.52; O -0.14 1.75 2.43; O 2.88 0.06 -0.85; O -1.17 2.88 0.43; O 1.14 -0.24 -2.91; O -3.09 -1.12 -0.93; O 2.16 2.22 1.46; O -1.59 -2.43 1.86; O -1.52 0.07 -3.11"}, "cell's_gap_eV": {"r²SCAN": 1.31, "HSE06": 2.4, "DD-PBE0": 3.23, "HISS": 3.36, "HSE06, relaxed": 2.47}, "calculated_static_permittivity_in_the_correction": 13.5, "charges": [{"charge": "+2", "starting_structures": "32, of which 9 went to another place or bonding", "has_settled_at_another_O_site": {"its_metals_(and_how_many_O_each_has)": "Zn at 2.03 Å (4 O), Sn at 2.08 Å (5 O), Sn at 2.28 Å (6 O)", "Bader_charge_e": -1.29, "electron's_potential_energy_over_the_mean_at_O_eV": -0.14}, "from_the_chosen_site_Å": 2.95, "film's_change": {"furthest_move": "O by 1.82 Å", "move_over_0.5_Å": "7 O, 1 Sn and 5 Zn", "bonds_broken": "2 Sn–O and 4 Zn–O", "bonds_made": "2 Sn–O and 7 Zn–O"}, "atoms_within_3.5_Å_xyz": "O -0.58 -1.35 0.97; O 0.01 1.61 0.90; Sn -1.65 0.27 1.38; Zn 1.65 -1.34 1.27; Sn 2.02 1.48 0.19; O -1.43 0.24 -2.45; Zn -0.50 -1.47 -2.41; O 1.42 -2.61 -0.29; O 2.46 0.30 1.69; O -2.64 1.70 0.27; O 1.02 -0.24 -3.04; O 3.16 0.25 -0.95; Sn -0.47 -3.29 0.20; O 1.67 2.42 -1.61; Sn 0.22 1.65 -2.99; Zn -1.28 3.18 0.66", "formation_energy_eV": {"r²SCAN": 3.66, "HSE06": 3.93, "DD-PBE0": 4.69, "HISS": 5.23, "HSE06, relaxed": 3.99}, "of_which_the_images'_correction_in_r²SCAN_eV": 0.38, "a_lower_form_one_hop_away": {"hop": "the vacancy moves", "barrier_in_r²SCAN_eV": 0.71, "formation_energy_eV": {"r²SCAN": 2.49, "HSE06": 2.76, "DD-PBE0": 3.52, "HISS": 4.01, "HSE06, relaxed": 2.85}}, "formation_energy_at_the_chosen_site,_before_it_settles_eV": {"r²SCAN": 3.58, "HSE06": 3.84, "DD-PBE0": 4.59, "HISS": 5.06, "HSE06, relaxed": 3.89}}, {"charge": "+1", "starting_structures": "6, of which 2 gave electrons to the conduction band", "trapped_electrons": {"of_the_highest_filled_level": "Sn with 4 O has 28% (and gains 0.60 e)"}, "film's_change": {"furthest_move": "O by 0.62 Å", "move_over_0.5_Å": "1 O", "bonds_broken": "1 Sn–O", "bonds_made": "2 Zn–O"}, "trapped_electrons'_Kohn–Sham_level_eV": {"r²SCAN": -1.16, "HSE06": -1.88, "DD-PBE0": -2.66, "HISS": -2.62, "HSE06, relaxed": -1.84}, "formation_energy_eV": {"r²SCAN": 4.41, "HSE06": 4.49, "DD-PBE0": 4.89, "HISS": 5.34, "HSE06, relaxed": 4.53}, "of_which_the_images'_correction_in_r²SCAN_eV": 0.1}, {"charge": "0", "starting_structures": "38", "trapped_electrons": {"of_the_highest_filled_level": "Sn with 4 O has 23% (and gains 0.95 e), Zn with 3 O has 5% (and gains 0.10 e)", "closest_of_those_metals": "Sn–Zn at 2.84 Å, against 3.04 in the perfect film"}, "film's_change": {"furthest_move": "O by 0.61 Å", "move_over_0.5_Å": "1 O", "bonds_broken": "1 Sn–O", "bonds_made": "2 Zn–O"}, "atoms_within_3.5_Å_xyz": "Sn 0.48 1.49 0.28; Zn -2.07 0.50 -0.46; Sn 1.39 -1.30 -1.15; Zn -0.72 -0.57 2.36; O -2.20 0.32 1.47; O -0.59 -2.36 -1.11; O 1.75 -2.31 0.49; O 1.12 2.32 -1.53; O -0.22 1.63 2.52; O 2.94 0.05 -0.89; O -1.06 2.86 0.46; O 1.15 -0.24 -2.89; O 2.00 2.15 1.41; O -1.53 0.09 -3.08; O -3.15 -1.07 -0.93; O -1.62 -2.42 1.94", "trapped_electrons'_Kohn–Sham_level_eV": {"r²SCAN": -0.95, "HSE06": -1.63, "DD-PBE0": -2.4, "HISS": -2.26, "HSE06, relaxed": -1.66}, "formation_energy_eV": {"r²SCAN": 3.72, "HSE06": 3.49, "DD-PBE0": 3.53, "HISS": 3.9, "HSE06, relaxed": 3.49}, "a_lower_form_one_hop_away": {"hop": "the vacancy moves", "barrier_in_r²SCAN_eV": 0.76, "formation_energy_eV": {"r²SCAN": 2.76, "HSE06": 2.47, "DD-PBE0": 2.5, "HISS": 2.84, "HSE06, relaxed": 2.46}}}], "level_(+2/0)_from_the_conduction_edge_eV": {"r²SCAN": 0.03, "HSE06": -0.22, "DD-PBE0": -0.58, "HISS": -0.67, "HSE06, relaxed": -0.25}, "that_level_with_the_lower_forms_one_hop_away_eV": {"r²SCAN": 0.14, "HSE06": -0.14, "DD-PBE0": -0.51, "HISS": -0.59, "HSE06, relaxed": -0.19}, "stable_charge_at_the_conduction_edge,_before_any_hop": {"r²SCAN": "+2", "HSE06": "0", "DD-PBE0": "0", "HISS": "0", "HSE06, relaxed": "0"}, "those_methods_agree_on_it": false, "levels_with_every_charge_at_the_chosen_site_eV": {"(+2/0)": {"r²SCAN": 0.07, "HSE06": -0.18, "DD-PBE0": -0.53, "HISS": -0.58, "HSE06, relaxed": -0.2}, "(+2/+1)": {"r²SCAN": 0.83, "HSE06": 0.65, "DD-PBE0": 0.3, "HISS": 0.28, "HSE06, relaxed": 0.64}, "(+1/0)": {"r²SCAN": -0.69, "HSE06": -1.0, "DD-PBE0": -1.37, "HISS": -1.44, "HSE06, relaxed": -1.04}}, "correlation_energy_U_there,_the_second_electron's_level_less_the_first's_eV": {"r²SCAN": -1.52, "HSE06": -1.65, "DD-PBE0": -1.67, "HISS": -1.72, "HSE06, relaxed": -1.68}, "note_on_the_runs": "A run of rough relaxations has up to four, with the time of all and the steps of the longest.", "run_times": ["rough r²SCAN relaxations of a search, in our DFT code, 48 runs (154 to 155 atoms): 67 to 1,967 s each on 4 vCPUs (AMD EPYC, Intel Xeon).", "relaxations with a learned potential, and not DFT, 2 runs (154 atoms): 6 to 7 s each on one shared H100.", "r²SCAN relaxation and single point, in our DFT code, 5 runs (154 to 155 atoms): 142 to 540 s each on 8 vCPUs (AMD EPYC, Intel Xeon).", "single points in HSE06, DD-PBE0, HISS, with the search for lower states, in our DFT code (154 atoms): 756 s on 16 vCPUs (Intel Xeon).", "HSE06 relaxation and single point, in our DFT code, 5 runs (154 to 155 atoms): 20 to 56 s each on one H100.", "single points in HSE06, DD-PBE0, HISS, with the search for lower states, in our DFT code, 4 runs (154 to 155 atoms): 40 to 139 s each on one H100.", "the molecule O₂ in each method, in our DFT code (2 atoms): 215 s on 8 vCPUs (AMD EPYC).", "r²SCAN force constants by finite differences, in our DFT code (155 atoms): 490 s on 8 vCPUs (Intel Xeon).", "single points in r²SCAN, HSE06, DD-PBE0, HISS, with the search for lower states, in our DFT code (155 atoms): 1,880 s on 32 vCPUs (AMD EPYC).", "single points in HSE06, with the search for lower states, in our DFT code (155 atoms): 1,875 s on 32 vCPUs (Intel Xeon)."]}